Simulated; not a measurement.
{"material": "amorphous AlLaO₃ on Si", "family": "amorphous insulators on silicon, germanium and other cubic channels", "design": {"channel": "Si", "host": "Al", "guest": "La", "share": 0.5, "nitrogen": 0}, "what": "one cell of amorphous AlLaO₃", "formula": "Al21La21O63", "method": "Quenched from the melt with the learned potential PET-MAD, which also gave the vibrations, and relaxed with its cell in r²SCAN (our DFT code). The gap with vibrations is from one snapshot, so its difference from the gap at rest is noisy. A gap is at Γ. It passes over one filled level for every 20 anions, and up to as many empty ones that are spread over fewer than ten atoms. The optical permittivity is from r²SCAN in VASP.", "check_against_measurements": {"summary": "This method failed its check, against internal photoemission from one group on 12 channels and photoemission from seven groups on silicon. Between channels, a change in the insulator's conduction edge over the channel's valence edge was 0.68 eV off (root mean square), where 0.5 was allowed and predicting no change gives 0.70. A change of insulator was 0.69 eV off for electrons, against 0.64, and 0.87 for holes, against 0.92. Without silica, both were about twice as far off as predicting no change. Against internal photoemission, the conduction edges of insulators other than silica lay 0.5 eV too low on silicon, on average, and 0.5 eV too high on germanium. Barriers for holes were 0.7 eV too high on average, and Al₂O₃'s and HfO₂'s on silicon 0.9 to 2.3 eV too high. Nine of the alloy channels weren't compared, SiGe among them. The channel's gap, which the barrier for electrons subtracts, is unchecked, as are the density, the permittivity and the bonds.", "properties": {}}, "caveats": ["By our own rule, a cell is partly crystallised if its cations' strongest Bragg peak is over half a perfect crystal's. Glassy ones have 0.15 to 0.4 of it, and some lie between.", "The hybrid's gaps of these glasses can miss those of real films by about 2 eV either way. Silica's is 9.9 eV against a measured 8.9 (Afanas'ev and Stesmans, 2000)."], "quench_ps": 14.1, "partly_crystallised": false, "density_g_cm3": 4.968, "optical_permittivity_zz": 3.497, "gap_ev": {"r2scan": 4.276, "hse06": 5.315, "dielectric_dependent_pbe0": 6.381, "dielectric_dependent_pbe0_with_vibrations": 5.979}, "cations": {"Al": {"anions_around": 4.19, "median_bond_angstrom": 1.775}, "La": {"anions_around": 6.952, "median_bond_angstrom": 2.503}}, "largest_force_left_ev_angstrom": 0.015, "structure_from_learned_potential": {"lattice_angstrom": [[11.495, 0.0, 0.0], [0.0, 11.495, 0.0], [0.0, 0.0, 11.495]], "sites_fractional": [["Al", 0.8689, 0.9937, 0.2099], ["O", 0.1736, 0.7938, 0.5725], ["O", 0.8544, 0.3569, 0.2361], ["Al", 0.2963, 0.8699, 0.6091], ["La", 0.7949, 0.1592, 0.7542], ["O", 0.1408, 0.1904, 0.1671], ["O", 0.9499, 0.131, 0.9196], ["La", 0.9228, 0.2529, 0.4367], ["O", 0.8163, 0.4859, 0.9105], ["O", 0.1544, 0.0212, 0.9031], ["O", 0.6043, 0.3894, 0.2436], ["O", 0.5017, 0.1562, 0.5406], ["O", 0.8194, 0.9339, 0.3463], ["O", 0.2772, 0.1747, 0.3969], ["La", 0.8357, 0.6778, 0.0548], ["Al", 0.2572, 0.283, 0.1316], ["La", 0.4202, 0.3356, 0.8496], ["O", 0.9343, 0.3288, 0.7493], ["Al", 0.1028, 0.0592, 0.2453], ["La", 0.4071, 0.4989, 0.303], ["O", 0.528, 0.6169, 0.1797], ["Al", 0.1689, 0.6596, 0.4958], ["Al", 0.1914, 0.0886, 0.4874], ["La", 0.8675, 0.6, 0.6441], ["O", 0.5933, 0.4212, 0.976], ["O", 0.5352, 0.8478, 0.2917], ["O", 0.4288, 0.8121, 0.5743], ["La", 0.6554, 0.0328, 0.4448], ["O", 0.0765, 0.571, 0.5882], ["O", 0.7797, 0.4288, 0.4414], ["O", 0.6687, 0.3212, 0.7538], ["O", 0.2245, 0.9674, 0.2146], ["Al", 0.4167, 0.092, 0.6452], ["Al", 0.4186, 0.21, 0.3502], ["O", 0.2857, 0.8844, 0.7627], ["La", 0.6036, 0.3463, 0.5486], ["O", 0.951, 0.1192, 0.2783], ["O", 0.7844, 0.7445, 0.8163], ["O", 0.1127, 0.1849, 0.5783], ["La", 0.9719, 0.5487, 0.3262], ["Al", 0.7274, 0.9811, 0.0334], ["O", 0.6514, 0.5536, 0.7473], ["Al", 0.6843, 0.4385, 0.8484], ["Al", 0.0166, 0.001, 0.9685], ["La", 0.9493, 0.2432, 0.1046], ["La", 0.1735, 0.7773, 0.1886], ["O", 0.3267, 0.1426, 0.7628], ["Al", 0.6506, 0.6834, 0.8272], ["O", 0.3264, 0.6874, 0.2876], ["O", 0.4063, 0.9786, 0.9371], ["La", 0.6737, 0.7188, 0.3819], ["La", 0.2315, 0.3562, 0.517], ["Al", 0.7378, 0.4422, 0.2905], ["Al", 0.5371, 0.5529, 0.0389], ["O", 0.0612, 0.3876, 0.4121], ["O", 0.396, 0.5492, 0.9773], ["O", 0.5386, 0.1226, 0.3039], ["O", 0.9536, 0.8817, 0.8974], ["O", 0.0974, 0.0058, 0.4023], ["O", 0.0357, 0.3721, 0.9662], ["O", 0.8, 0.8727, 0.1121], ["O", 0.4395, 0.404, 0.6614], ["O", 0.6221, 0.6627, 0.9735], ["O", 0.7544, 0.1847, 0.5406], ["O", 0.0297, 0.5592, 0.8155], ["O", 0.5377, 0.7622, 0.7678], ["O", 0.6605, 0.8584, 0.5547], ["O", 0.786, 0.0986, 0.1184], ["La", 0.1814, 0.5142, 0.0132], ["O", 0.392, 0.2346, 0.1892], ["O", 0.3015, 0.0156, 0.5679], ["La", 0.11, 0.7767, 0.8006], ["La", 0.4428, 0.6007, 0.6231], ["O", 0.0102, 0.9802, 0.1251], ["O", 0.382, 0.8113, 0.1053], ["La", 0.96, 0.8715, 0.4933], ["O", 0.2867, 0.5612, 0.4904], ["O", 0.2655, 0.3027, 0.9774], ["O", 0.7082, 0.9917, 0.8795], ["O", 0.5188, 0.0022, 0.7252], ["O", 0.5414, 0.187, 0.9173], ["O", 0.2597, 0.6272, 0.7585], ["O", 0.1894, 0.7259, 0.9822], ["Al", 0.4508, 0.7436, 0.2209], ["Al", 0.1491, 0.5296, 0.7182], ["O", 0.8601, 0.6849, 0.4709], ["O", 0.777, 0.5875, 0.241], ["La", 0.3836, 0.7527, 0.9188], ["O", 0.5823, 0.0121, 0.0579], ["Al", 0.2935, 0.0143, 0.8459], ["O", 0.8639, 0.9882, 0.6741], ["Al", 0.9481, 0.433, 0.86], ["Al", 0.8581, 0.8725, 0.774], ["La", 0.6027, 0.2361, 0.1162], ["Al", 0.5483, 0.0351, 0.8977], ["O", 0.4289, 0.3434, 0.4217], ["O", 0.013, 0.6231, 0.1331], ["O", 0.1985, 0.3881, 0.7272], ["O", 0.0889, 0.7071, 0.3741], ["Al", 0.548, 0.865, 0.6552], ["O", 0.9496, 0.7791, 0.6782], ["O", 0.2374, 0.4279, 0.1841], ["La", 0.4145, 0.001, 0.1682], ["La", 0.112, 0.2235, 0.8046], ["O", 0.555, 0.5742, 0.4579]]}, "structure_after_r2scan": {"lattice_angstrom": [[11.801, 0.167, 0.053], [0.167, 11.934, -0.246], [0.053, -0.246, 10.668]], "sites_fractional": [["Al", 0.8898, 0.0448, 0.2252], ["O", 0.1724, 0.7938, 0.5636], ["O", 0.8063, 0.3227, 0.2123], ["Al", 0.2895, 0.863, 0.6153], ["La", 0.7856, 0.1628, 0.7929], ["O", 0.1635, 0.2178, 0.1671], ["O", 0.9419, 0.1674, 0.9421], ["La", 0.9205, 0.2638, 0.4787], ["O", 0.8238, 0.4569, 0.9211], ["O", 0.145, 0.0621, 0.9042], ["O", 0.6018, 0.39, 0.2959], ["O", 0.5, 0.1493, 0.5645], ["O", 0.844, 0.9837, 0.3632], ["O", 0.3115, 0.146, 0.3822], ["La", 0.8429, 0.6462, 0.0492], ["Al", 0.2859, 0.2859, 0.1122], ["La", 0.4591, 0.2933, 0.8698], ["O", 0.9304, 0.3103, 0.715], ["Al", 0.1162, 0.0855, 0.2218], ["La", 0.4223, 0.4924, 0.3246], ["O", 0.5051, 0.6293, 0.1994], ["Al", 0.1897, 0.6744, 0.4508], ["Al", 0.2103, 0.0746, 0.4687], ["La", 0.8445, 0.626, 0.6292], ["O", 0.5841, 0.4282, 0.9947], ["O", 0.5168, 0.8442, 0.3234], ["O", 0.4126, 0.7855, 0.5986], ["La", 0.6822, 0.0259, 0.4905], ["O", 0.0653, 0.5972, 0.5359], ["O", 0.797, 0.4453, 0.4561], ["O", 0.6684, 0.3217, 0.7753], ["O", 0.2332, 0.0024, 0.1579], ["Al", 0.4172, 0.0684, 0.6544], ["Al", 0.4483, 0.1916, 0.4177], ["O", 0.2605, 0.8905, 0.7788], ["La", 0.615, 0.3689, 0.5629], ["O", 0.9757, 0.1575, 0.2769], ["O", 0.7869, 0.7427, 0.8193], ["O", 0.1262, 0.179, 0.5491], ["La", 0.9675, 0.5638, 0.3342], ["Al", 0.7313, 0.9373, 0.051], ["O", 0.671, 0.5503, 0.7512], ["Al", 0.6847, 0.444, 0.8669], ["Al", 0.0083, 0.0356, 0.9626], ["La", 0.9847, 0.3142, 0.1232], ["La", 0.1638, 0.8279, 0.1864], ["O", 0.3316, 0.1333, 0.7723], ["Al", 0.6572, 0.6806, 0.8374], ["O", 0.2993, 0.709, 0.333], ["O", 0.4059, 0.9853, 0.9435], ["La", 0.6547, 0.7083, 0.3738], ["La", 0.2108, 0.3438, 0.4454], ["Al", 0.7404, 0.4355, 0.2982], ["Al", 0.5298, 0.565, 0.0451], ["O", 0.0344, 0.38, 0.3582], ["O", 0.4007, 0.5826, 0.9656], ["O", 0.5553, 0.1288, 0.32], ["O", 0.9533, 0.9219, 0.8763], ["O", 0.1218, 0.9979, 0.3681], ["O", 0.0554, 0.3858, 0.9227], ["O", 0.8038, 0.8232, 0.1111], ["O", 0.461, 0.408, 0.704], ["O", 0.642, 0.6425, 0.9903], ["O", 0.7454, 0.2032, 0.5437], ["O", 0.9911, 0.5511, 0.7633], ["O", 0.538, 0.7527, 0.7915], ["O", 0.6565, 0.8257, 0.5625], ["O", 0.7749, 0.0657, 0.1267], ["La", 0.1943, 0.5194, 0.0006], ["O", 0.4226, 0.2225, 0.1159], ["O", 0.309, 0.9984, 0.5632], ["La", 0.0892, 0.7756, 0.7941], ["La", 0.4084, 0.5802, 0.6587], ["O", 0.0121, 0.9968, 0.1253], ["O", 0.3625, 0.8181, 0.1322], ["La", 0.9685, 0.8659, 0.4727], ["O", 0.2759, 0.5483, 0.4896], ["O", 0.2721, 0.3241, 0.9519], ["O", 0.7209, 0.9563, 0.8805], ["O", 0.5191, 0.9759, 0.7235], ["O", 0.5941, 0.148, 0.9149], ["O", 0.2174, 0.6112, 0.7613], ["O", 0.1716, 0.7332, 0.9894], ["Al", 0.4216, 0.7513, 0.2573], ["Al", 0.1221, 0.5322, 0.6678], ["O", 0.8488, 0.7106, 0.4398], ["O", 0.7719, 0.5662, 0.2356], ["La", 0.3705, 0.7725, 0.9292], ["O", 0.583, 0.9487, 0.0571], ["Al", 0.2824, 0.0224, 0.8658], ["O", 0.8171, 0.9969, 0.6602], ["Al", 0.9431, 0.4236, 0.8265], ["Al", 0.8331, 0.888, 0.7762], ["La", 0.6306, 0.2281, 0.1498], ["Al", 0.5617, 0.0035, 0.9019], ["O", 0.4225, 0.3342, 0.4445], ["O", 0.0147, 0.5481, 0.1202], ["O", 0.1647, 0.3925, 0.6542], ["O", 0.0782, 0.7267, 0.3443], ["Al", 0.5392, 0.835, 0.6588], ["O", 0.9321, 0.8002, 0.6676], ["O", 0.2723, 0.4211, 0.1912], ["La", 0.4244, 0.012, 0.1807], ["La", 0.1301, 0.2406, 0.7844], ["O", 0.5455, 0.5703, 0.4874]]}, "run_times": ["r²SCAN and HSE06 on the channel's crystal in our DFT code (8 atoms): 26 s on 16 vCPUs (Intel Xeon).", "melt, quench and vibrations of the glass with PET-MAD, 6 runs (105 atoms): 854 to 948 s each on 4 vCPUs (Intel Xeon).", "r²SCAN relaxation of the glass in our DFT code, 6 runs (105 atoms): 147 to 746 s each on 16 vCPUs (AMD EPYC, Intel Xeon).", "levels of the glass in our DFT code, once with HSE06 and twice with dielectric-dependent PBE0, 6 runs (105 atoms): 318 to 396 s each on 16 vCPUs (AMD EPYC, Intel Xeon).", "melt and quench of the insulator on the channel with PET-MAD, 10 runs (219 atoms): 588 to 718 s each on 16 vCPUs (Intel Xeon).", "r²SCAN relaxation of the stack in our DFT code, 10 runs (219 atoms): 97 to 202 s each on 16 vCPUs (AMD EPYC, Intel Xeon)."]}